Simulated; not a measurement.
{"formula": "Np(SO4)2", "space_group": "C2/m", "property": "effective masses", "method": {"name": "r²SCAN without spin–orbit coupling or phonons, as the bare bands' conductivity masses, averaged over each edge's carriers at 300 K", "program": "The DFT code and BoltzTraP2 26.3.1"}, "notes": ["A carrier's mass is the harmonic mean over directions.", "The distance to the next band is the least at one k-point, among the states within 0.1 eV of the edge.", "A density-of-states mass is that of one band with both spins which would hold as many carriers.", "The moments are held in their order, which a real crystal may have lost at 300 K. Another order, even of nearly the same energy, can halve or double a heavy mass.", "Values are capped at 50 mₑ. A heavier mass is only rough, and the interpolation's noise can make it far too light.", "In reality an actinide's 5f bands are much changed by spin–orbit coupling and by correlation, which are left out, so the figures for any edge that is made of them are only a rough guide.", "Coordinates of k are in the reciprocal axes of the conventional cell.", "The remaining notes are on the crystal's structure and ground state.", "A partly filled 5f shell has several states in r²SCAN, and a calculation can end in one that is up to 0.1 eV per atom above the lowest, with another gap and another ranking of the magnetic orders.", "The ground state's moments on neptunium are the spins alone, without the orbital moments that spin–orbit coupling brings. The real moments on neptunium, and their order, may be quite different, or they may vanish.", "r²SCAN puts the filled 5f levels of neptunium too high and the empty ones too low, so the real gap may be much wider than r²SCAN's, as it was by 1.5 to 2 eV in our tests of three dioxides.", "r²SCAN can choose the wrong magnetic order, or give one to a crystal that really has none."], "caution": "Some of these results are doubtful; see the notes after them.", "values": {"electron_mass_mₑ": 11, "electron_masses_by_direction_mₑ": {"along c": 3.5, "normal to the bc plane": "over 50", "along b": "over 50"}, "electron_density_of_states_mass_mₑ": 16, "effective_density_of_conduction_states_at_300_K_per_cm3": 1.6e+21, "conduction_bottom_at": "zone-boundary point k = (0.5, 0.5, 0)", "distance_to_the_next_conduction_band_of_its_spin_eV": 0.22, "distance_to_the_conduction_bottom_of_the_other_spin_eV": 1.04, "hole_mass_mₑ": 5.4, "hole_masses_by_direction_mₑ": {"along c": 2.0, "normal to the bc plane": 37, "along b": "over 50"}, "hole_density_of_states_mass_mₑ": 9.3, "effective_density_of_valence_states_at_300_K_per_cm3": 7.1e+20, "valence_top_at": "zone-boundary point k = (0.5, 0.5, 0)", "distance_to_the_next_valence_band_of_its_spin_eV": 0.15, "distance_to_the_valence_top_of_the_other_spin_eV": 0.69}, "structure": {"cell": {"a": 9.561, "b": 5.167, "c": 5.602, "beta": 109.95}, "sites": [["Np", "2a", 0, 0, 0], ["S", "4i", 0.2023, 0, 0.6918], ["O", "4i", 0.1611, 0, 0.4117], ["O", "4i", 0.3643, 0, 0.8066], ["O", "8j", 0.1325, 0.2244, 0.7755]], "relaxed_in": "r²SCAN", "starting_structure": "a calculated one from the Open Quantum Materials Database"}, "ground_state": {"method": "r²SCAN", "program": "dft", "energy_above_hull_meV_per_atom": 0, "magnetic_order": "ferromagnetic", "kind_of_order_is_decided_in_this_method": false}, "notes_on_the_results": {"notes": ["Electrons, whose edge lies at the zone-boundary point k = (0.5, 0.5, 0): 3.54 mₑ along c, 1100 normal to the bc plane and 1600 along b, with a harmonic mean of 10.6. Their density-of-states mass, that of one band with both spins which would hold as many carriers as all their valleys do, is 16.1 mₑ. At the edge's own wavevector, the next band of its spin lies 0.48 eV higher. Among the states within 0.1 eV of the edge, that vertical distance falls to about 0.22 eV. The other spin's edge lies about 1.04 eV higher.", "Holes, whose edge lies at the zone-boundary point k = (0.5, 0.5, 0): 1.96 mₑ along c, 37.4 normal to the bc plane and 66 along b, with a harmonic mean of 5.43. Their density-of-states mass, that of one band with both spins which would hold as many carriers as all their valleys do, is 9.30 mₑ. At the edge's own wavevector, the next band of its spin lies 0.28 eV lower. Among the states within 0.1 eV of the edge, that vertical distance falls to about 0.15 eV. The other spin's edge lies about 0.69 eV lower.", "The gap of these bands, 1.23 eV, is well under HSE06's, 3.35, so their edges may be other states than the real ones, or have other shapes.", "The remaining notes are on the crystal's structure and ground state.", "The magnetic order is undecided, since the lowest states are too close to rank with confidence."], "on_the_method": {"known_error": "We have no test on magnets or on bands as narrow as its electrons' and holes', whose masses depend strongly on the functional, and whose real carriers often hop as small polarons."}}, "run_times": {"this_property": ["r²SCAN single point with band energies, 5 runs (11 atoms, 336 k-points, spin-polarised): from 13 s (bands at 129 k-points) to 58 s (bands at 294 k-points) on 16 vCPUs, summing to 2.4 min.", "BoltzTraP2, band interpolation and Boltzmann transport (11 atoms, 5 bands, 387 irreducible k-points): 5 s on 4 vCPUs (AMD EPYC).", "Together these used 39 vCPU-minutes."]}}